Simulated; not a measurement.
{"formula": "CoGe2", "space_group": "Pnnm", "property": "electric field gradients and quadrupole couplings", "method": {"name": "r²SCAN", "program": "dft", "known_error": "In our tests on 74 crystals, none a known magnet or with a U, 83 quadrupole couplings lay typically 10% from the measured ones, but small ones can be far off, and in four salts with nearly degenerate d orbitals Fe's Mössbauer splittings were mostly 1.6 to 3 times too large."}, "notes": ["The gradients are for atoms at rest. Vzz is the tensor's principal value of largest size. A coupling is the size of eQVzz/h, for the isotope's tabulated quadrupole moment Q (Stone, IAEA, INDC(NDS)-0833, 2021).", "The gradients are those of the magnetic state, whose order, uneven filling of the orbitals or slight distortion can give a site a gradient or an asymmetry that the structure's symmetry forbids. Where it makes a site's atoms differ, the largest is given. An NQR line leaves out the hyperfine field of that order, which would split it.", "The remaining notes are on the crystal's structure and ground state.", "r²SCAN puts the magnetic metals Cr, Fe and Co too low in energy beside many of their compounds, so one that has been made can seem unstable, most of all where that element is among its competing phases.", "r²SCAN can give a metal moments that are too large, or that the real one lacks, and can choose the wrong order."], "caution": "Some of these results are doubtful; see the notes after them.", "values": {"sites": {"Co": {"Vzz_1e21_V_per_m2": -3.82, "asymmetry": 0.25, "Vzz_axis": "at 48° to its shortest bond (to Ge)", "isotope": "59Co", "quadrupole_coupling_size_MHz": 38.8, "highest_NQR_line_MHz": 8.26}, "Ge": {"Vzz_1e21_V_per_m2": -17.2, "asymmetry": 0.58, "isotope": "73Ge", "quadrupole_coupling_size_MHz": 81.7, "highest_NQR_line_MHz": 13.2}}}, "structure": {"cell": {"a": 5.366, "b": 5.843, "c": 2.952}, "sites": [["Co", "2a", 0, 0, 0], ["Ge", "4g", 0.3894, 0.1997, 0]], "relaxed_in": "r²SCAN", "starting_structure": "a calculated one from the Alexandria database"}, "ground_state": {"method": "r²SCAN", "program": "dft", "energy_above_hull_meV_per_atom": 144, "magnetic_order": "ferromagnetic"}, "notes_on_the_results": {"notes": ["By Löwdin's projections, Co's d orbitals hold 7.93 electrons, and dxy + dx²−y² − (dxz + dyz)/2 − dz² is +0.01, with z along the axis of Vzz. These counts move charge from anions to cations, so they compare only between sites with like neighbours, and to about 0.03 electron. A positive imbalance makes Vzz more positive, but uneven p orbitals, which aren't counted, often outweigh it.", "At Ge, a coarser mesh of k-points may change the gradient by up to a quarter, or by 0.04 × 10²¹ V/m² where it is small.", "The remaining notes are on the crystal's structure and ground state.", "Another structure of this formula, one from the Materials Project in space group Cmce, lies 84 meV per atom below the crystal."]}, "run_times": {"this_property": ["r²SCAN single point with electric field gradients, 2 runs (6 atoms, spin-polarised): 37 s (2,016 k-points) and 1.8 min (4,180 k-points) on 16 vCPUs (Intel Xeon).", "r²SCAN single point (6 atoms, 1,008 k-points, spin-polarised): 48 s on 4 vCPUs (AMD EPYC).", "Together these used 42 vCPU-minutes."]}}